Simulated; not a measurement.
{"formula": "RbMgAsO4·6H2O", "space_group": "Pmn2_1", "property": "lattice thermal conductivity", "of": {"temperature_K": 300}, "method": {"name": "harmonic phonons by finite displacements in r²SCAN+rVV10", "program": "Our DFT code for the forces and phonopy 4.13 for the interpolation, with our own scripts for the force constants and sums", "known_error": "In our tests of r²SCAN, 11 of 136 crystals with a measured structure had an imaginary mode, and in 7 crystals whose lowest mode was at 20i to 73i cm⁻¹, VASP's lay within 9 cm⁻¹ of it."}, "notes": ["The remaining notes are on the crystal's structure and ground state.", "The gap in r²SCAN+rVV10 is typically 20 to 30% too narrow, by our tests."], "caution": "Some of these results are doubtful; see the notes after them.", "values": {"conductivity_W_per_m_K": null}, "structure": {"cell": {"a": 6.858, "b": 6.162, "c": 11.398}, "sites": [["Rb", "2a", 0, 0.1627, 0.01], ["Mg", "2a", 0, 0.1069, 0.3526], ["H", "2a", 0, 0.6564, 0.3855], ["H", "2a", 0, 0.7729, 0.5117], ["H", "4b", 0.1153, 0.4863, 0.235], ["H", "4b", 0.1776, 0.6998, 0.9221], ["H", "4b", 0.1773, 0.9076, 0.7052], ["H", "4b", 0.204, 0.2805, 0.5396], ["H", "4b", 0.2409, 0.8541, 0.2194], ["As", "2a", 0, 0.5219, 0.7174], ["O", "2a", 0, 0.4213, 0.2757], ["O", "2a", 0, 0.5493, 0.8642], ["O", "2a", 0, 0.7701, 0.6523], ["O", "2a", 0, 0.7968, 0.4249], ["O", "4b", 0.2037, 0.3916, 0.6723], ["O", "4b", 0.2092, 0.0081, 0.2355], ["O", "4b", 0.2233, 0.2087, 0.4626]], "relaxed_in": "r²SCAN+rVV10", "starting_structure": "a calculated one from the Materials Project"}, "ground_state": {"method": "r²SCAN+rVV10", "program": "our DFT code", "energy_above_hull_meV_per_atom": 0, "magnetic_order": "none"}, "notes_on_the_results": {"notes": ["No conductivity was calculated, since the Boltzmann equation needs every phonon to be real.", "There are imaginary modes at 4 of the 8 wavevectors that were calculated. The lowest calculated mode is 31i cm⁻¹ at Γ. It has 70% of its kinetic energy on O and 14% on As, and moves the atoms mostly along a. O moves furthest. So the crystal would distort at 0 K, unless zero-point motion prevents it. Heat can make such a structure stable, which harmonic phonons can't show."]}, "run_times": {"this_property": ["Our DFT code, r²SCAN+rVV10 single point, 366 runs: from 6 s (50 atoms, 32 k-points) to 75 s (100 atoms, 16 k-points) on 16 vCPUs, summing to 2.0 h.", "Our DFT code, r²SCAN DFPT permittivity and Born charges with their ground state (50 atoms, 24 k-points, further k-points of its own for the field's response): 35 s on 16 vCPUs (Intel Xeon).", "phonopy, phonon spectrum and thermal properties from given force constants (50 atoms): 13 s on 4 vCPUs (AMD EPYC).", "phonopy, phonon density of states from given force constants (50 atoms): 4 s on 4 vCPUs (AMD EPYC).", "Together these used 32 vCPU-hours."]}}